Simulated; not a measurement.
{"formula": "KBOF2", "space_group": "P2_1/c", "property": "point defect", "of": {"defect": "O vacancy", "site": ["O", "4e", 0.1414, 0.2386, 0.6256]}, "method": {"name": "DD-RSH-CAM supercell at one k-point, with the atoms held where r²SCAN left them after a search in PBEsol, and corrected for its size", "program": "VASP 6.6.1, with our DFT code for the band gap and the permittivities, and pydefect 0.10.1 for the correction", "known_error": "Seven anion vacancies' levels were 0.2 eV from measured ones on average."}, "notes": ["Charges from +2 to 0 were calculated, in a supercell of 120 atoms whose images lie 11.9 Å apart. There, at one mean-value k-point, away from Γ, VASP relaxed nine defect structures with PBEsol, and then, with r²SCAN, the best at each charge that the defect held. A relaxation stops, often at its first step in the second functional, once it is predicted to gain under 4 meV more in the first or 8 meV in the second, and that gain is counted. One that runs out of steps may have up to 50 meV left. The size correction (after Kumagai and Oba) uses a static permittivity of 4.8 to 5.6 by axis. Of three sites it is on the one that is lowest at a charge of +2, by 0.00 and 0.09 eV in PBEsol. Its other charges were started only there, and on another site its levels may differ.", "In our tests on nine oxides of Zn, Cd or main-group metals, DD-RSH-CAM's gap was always wider than the measured one, by 0.7 eV on average. So this gap may be too wide, and levels may lie nearer one edge or both than is given.", "The remaining notes are on the crystal's structure and ground state.", "The gap in r²SCAN is typically 20 to 30% too narrow, by our tests."], "caution": "Some of these results are doubtful; see the notes after them.", "values": {"host_band_gap_eV": 12.05, "stable_charges": [2, 0], "further_charges_may_be_stable": true, "transition_levels": [{"charges": "+2/0", "above_valence_band_eV": 6.12, "below_conduction_band_eV": 5.92}]}, "structure": {"cell": {"a": 9.732, "b": 6.919, "c": 15.077, "beta": 128.7}, "sites": [["K", "4e", 0.1039, 0.0928, 0.431], ["K", "4e", 0.2852, 0.5664, 0.5823], ["K", "4e", 0.347, 0.7163, 0.8527], ["B", "4e", 0.0844, 0.1476, 0.1762], ["B", "4e", 0.2859, 0.1079, 0.6913], ["B", "4e", 0.346, 0.2332, 0.8654], ["O", "4e", 0.1414, 0.2386, 0.6256], ["O", "4e", 0.1999, 0.1392, 0.2967], ["O", "4e", 0.3576, 0.0828, 0.8062], ["F", "4e", 0.051, 0.549, 0.6313], ["F", "4e", 0.0896, 0.7152, 0.3665], ["F", "4e", 0.2292, 0.5818, 0.1357], ["F", "4e", 0.3431, 0.1514, 0.9531], ["F", "4e", 0.421, 0.1662, 0.6827], ["F", "4e", 0.4902, 0.6547, 0.0692]], "relaxed_in": "r²SCAN", "starting_structure": "a measured one from the Crystallography Open Database"}, "ground_state": {"method": "r²SCAN", "program": "our DFT code", "energy_above_hull_meV_per_atom": 0, "magnetic_order": "none"}, "notes_on_the_results": {"notes": ["VASP then ran DD-RSH-CAM on three of the defect's structures and on the perfect cell, with the atoms held. Those are the states that were stable in r²SCAN or might become so, and the hybrid hasn't tested any other charge. The valence-band top is the perfect cell's highest level, moved by r²SCAN's step from its k-point to the true top, and the gap of 12.0 eV is DD-RSH-CAM's by our DFT code. DD-RSH-CAM's share of exact exchange falls from 100% at short range to 50% at long range, which is the inverse of the crystal's electronic permittivity, and is half way between at 0.3 Å.", "As the Fermi level rises through the gap, the defect's charge goes from +2 to 0. (+2/0) lies 6.12 eV above the valence-band top and 5.92 eV below the conduction-band bottom. It takes more than one electron at once (negative U), and there the charge +1 lies 0.23 eV higher. No negative state was found to be stable in the gap.", "Counting from the valence-band top, the study from r²SCAN's energies, in HSE06's gap of 8.1 eV, has (+2/0) at 3.24 eV. That puts (+2/0) 4.87 eV below HSE06's conduction-band bottom.", "At a charge of +2, its 2 nearest B (at first 1.43 Å away) move by 0.2 to 0.5 Å outwards. At a charge of 0, its 2 nearest B (at first 1.43 Å away) move about 0.3 Å inwards.", "At a charge of +2, DD-RSH-CAM leaves a force of 0.8 eV/Å, net of any in the perfect cell, on an atom, so that state might gain up to some tenths of an eV by relaxing.", "No run was made at a negative charge, since the search stops where PBEsol shows no level of the defect's own for more electrons, so such a state isn't ruled out.", "The study in r²SCAN has these doubts, which the hybrid hasn't tested. With the Fermi level at the valence-band top, F on O's site and a distant vacancy of F together cost 1.9 eV less, so there this vacancy may turn into such a pair."]}, "run_times": {"this_property": ["Our DFT code, r²SCAN DFPT permittivity and Born charges with their ground state (60 atoms, 12 k-points, further k-points of its own for the field's response): 84 s on 16 vCPUs (Intel Xeon).", "Our DFT code, RPA@r²SCAN dielectric matrix at one q-point with its ground state (60 atoms, 2 k-points, 3,305 empty bands, 100 eV screening cutoff): 4.1 min on 16 vCPUs (AMD EPYC).", "Our DFT code, DD-RSH-CAM single point (60 atoms, 8 k-points): 3.6 min on 32 vCPUs (Intel Xeon).", "Our DFT code, r²SCAN single point (60 atoms, 12 k-points): 32 s on 4 vCPUs (Intel Xeon Platinum 8375C).", "Our DFT code, HSE06 single point (60 atoms, 8 k-points): 3.5 min on 32 vCPUs (Intel Xeon).", "Our DFT code, r²SCAN single point with band energies (60 atoms, 45 k-points, bands at 4 k-points): 18 s on 16 vCPUs (Intel Xeon).", "Our DFT code, r²SCAN DFPT Γ-point phonons, permittivity and Born charges with their ground state (60 atoms, 12 k-points, further k-points of its own for the field's response): 9 s on one H100 GPU.", "pydefect, finite-size charge corrections, 10 runs: 2 to 4 s each on 4 vCPUs (AMD EPYC), summing to 28 s.", "Its runs, timed or not, include those on the perfect crystal, and the semilocal search for the defect's structures."]}}